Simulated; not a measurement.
{"formula": "Zn3P2S8", "space_group": "P-4n2", "property": "point defect", "of": {"defect": "In on Zn's site", "site": ["Zn", "4h", 0, 0.5, 0.0154]}, "method": {"name": "DD-RSH-CAM supercell at one k-point, with the atoms held where r²SCAN left them after a search in PBEsol, and corrected for its size", "program": "VASP 6.6.1, with our DFT code for the band gap and the permittivities, and pydefect 0.10.1 for the correction", "known_error": "Seventeen donors' levels were 0.19 eV from measured ones on average, but the six deeper than 0.1 eV were 0.4 off and the worst 1.7."}, "notes": ["Only the nearest neighbours are listed, so longer bonds may be left out.", "The remaining notes are on the crystal's structure and ground state.", "The gap in r²SCAN is typically 20 to 30% too narrow, by our tests."], "values": {"host_band_gap_eV": 4.06, "stable_charges": [1, -1], "further_charges_may_be_stable": true, "transition_levels": [{"charges": "+1/-1", "above_valence_band_eV": 2.93, "below_conduction_band_eV": 1.13}]}, "structure": {"cell": {"a": 7.833, "c": 9.096}, "sites": [["Zn", "2a", 0, 0, 0], ["Zn", "4h", 0, 0.5, 0.0154], ["P", "4f", 0.2423, 0.2577, 0.25], ["S", "8i", 0.0235, 0.7485, 0.8622], ["S", "8i", 0.0312, 0.237, 0.3749]], "relaxed_in": "r²SCAN", "starting_structure": "a measured one from the Crystallography Open Database"}, "ground_state": {"method": "r²SCAN", "program": "our DFT code", "energy_above_hull_meV_per_atom": 0, "magnetic_order": "none"}, "notes_on_the_results": {"notes": ["Charges from +1 to −1 were calculated, in a supercell of 52 atoms whose images lie 11.1 Å apart. There, at one mean-value k-point, away from Γ, VASP relaxed 13 defect structures with PBEsol, and then, with r²SCAN, the best at each charge that the defect held. A relaxation stops, often at its first step in the second functional, once it is predicted to gain under 4 meV more in the first or 8 meV in the second, and that gain is counted. One that runs out of steps may have up to 50 meV left. The size correction (after Kumagai and Oba) uses a static permittivity of 8.0 to 9.2 by axis. Of two sites it is on the one that is lowest at a charge of +1, by 0.19 eV in PBEsol. Its other charges were started only there, and on another site its levels may differ.", "VASP then ran DD-RSH-CAM on three of the defect's structures and on the perfect cell, with the atoms held. Those are the states that were stable in r²SCAN or might become so, and the hybrid hasn't tested any other charge. The valence-band top is the perfect cell's highest level, moved by r²SCAN's step from its k-point to the true top, and the gap of 4.1 eV is DD-RSH-CAM's by our DFT code. DD-RSH-CAM's share of exact exchange falls from 100% at short range to 19% at long range, which is the inverse of the crystal's electronic permittivity, and is half way between at 0.4 Å.", "As the Fermi level rises through the gap, the defect's charge goes from +1 to −1. (+1/−1) lies 2.93 eV above the valence-band top and 1.13 eV below the conduction-band bottom. It takes more than one electron at once, but there the charge 0 lies 0.10 eV higher, so near that a negative U isn't shown.", "Counting from the valence-band top, the study from r²SCAN's energies, in HSE06's gap of 3.5 eV, has (+1/−1) at 2.47 eV. That puts (+1/−1) 0.99 eV below HSE06's conduction-band bottom.", "At a charge of +1, it has 4 S at 2.42 to 2.52 Å, where Zn had 4 S at 2.30 to 2.40 Å. At a charge of −1, it has 5 S at 2.58 to 3.05 Å and 1 Zn at 3.08 Å, where Zn had 4 S at 2.30 to 2.40 Å (of which 1 S is now 4.10 Å away), and lies 1.9 Å off the site, and one S atom has moved 0.8 Å off its site."]}, "run_times": {"this_property": ["Our DFT code, r²SCAN DFPT permittivity and Born charges with their ground state (26 atoms, 36 k-points, further k-points of its own for the field's response): 21 s on 16 vCPUs (AMD EPYC).", "Our DFT code, RPA@r²SCAN dielectric matrix at one q-point with its ground state (26 atoms, 1 k-point, 2,328 empty bands, 100 eV screening cutoff): 56 s on 16 vCPUs (AMD EPYC).", "Our DFT code, DD-RSH-CAM single point (26 atoms, 3×3×3 k-mesh): 1.8 min on 16 vCPUs (AMD EPYC).", "Our DFT code, DD-RSH-CAM's screened stand-in single point with band energies (26 atoms, 3×3×3 k-mesh, bands at 1 k-point): 3.4 min on 16 vCPUs (AMD EPYC).", "Our DFT code, r²SCAN single point (26 atoms, 3×3×3 k-mesh): 17 s on 4 vCPUs (AMD EPYC).", "Our DFT code, HSE06 single point with band energies (26 atoms, 3×3×3 k-mesh, bands at 1 k-point): 2.6 min on 16 vCPUs (AMD EPYC).", "Our DFT code, r²SCAN single point with band energies (26 atoms, 32 k-points, bands at 4 k-points): 17 s on 4 vCPUs (AMD EPYC).", "Our DFT code, r²SCAN DFPT Γ-point phonons, permittivity and Born charges with their ground state (26 atoms, 36 k-points, further k-points of its own for the field's response): 1.7 min on 16 vCPUs (AMD EPYC).", "pydefect, finite-size charge corrections, 14 runs: 2 to 3 s each on 4 vCPUs, summing to 34 s.", "Its runs, timed or not, include those on the perfect crystal, and the semilocal search for the defect's structures."]}}